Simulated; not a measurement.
{"formula": "Ag4CdSi2S7", "space_group": "Cc", "property": "point defect", "of": {"defect": "F on S's site", "site": ["S", "4a", 0.3861, 0.1952, 0.6218]}, "method": {"name": "r²SCAN supercell at one k-point, searched from several starting structures in PBEsol, corrected for its size, and set against HSE06's band edges", "program": "VASP 6.6.1, with our DFT code for the band edges and the permittivity, and pydefect 0.10.1 for the correction"}, "notes": ["The remaining notes are on the crystal's structure and ground state.", "r²SCAN puts Cu's and Ag's filled d levels too high, so such a compound's gap is typically 0.6 to 1.1 eV too narrow, and can close."], "caution": "Some of these results are doubtful; see the notes after them.", "values": {"host_band_gap_eV": 2.38, "stable_charges": [1, -1], "transition_levels": [{"charges": "+1/-1", "above_valence_band_eV": 1.77, "below_conduction_band_eV": 0.61}], "formation_energy_with_fermi_level_at_valence_band_top_eV": {"+1": -0.07, "0": 2.04, "-1": 3.47, "-2": 6.05, "-3": 8.91}, "formation_energy_with_fermi_level_in_mid_gap_eV": 1.12, "growth_for_these_energies": {"favours_the_defect": "most", "chemical_potentials_from_elements_at_0_K_eV": {"F": -3.93, "S": -0.55}, "in_equilibrium_with": ["elemental Ag", "solid SiS₂ from the Materials Project", "solid Ag₁₀Si₃S₁₁ from the Materials Project", "solid SiF₄ from the Materials Project"]}}, "structure": {"cell": {"a": 17.219, "b": 6.712, "c": 10.566, "beta": 93.35}, "sites": [["Ag", "4a", 0, 0.1034, 0], ["Ag", "4a", 0.0675, 0.2875, 0.3618], ["Ag", "4a", 0.219, 0.3033, 0.077], ["Ag", "4a", 0.2705, 0.1688, 0.46], ["Cd", "4a", 0.426, 0.1659, 0.1719], ["Si", "4a", 0.1362, 0.1856, 0.7157], ["Si", "4a", 0.3457, 0.3276, 0.7883], ["S", "4a", 0.0475, 0.3237, 0.8185], ["S", "4a", 0.1088, 0.1121, 0.1717], ["S", "4a", 0.1591, 0.3472, 0.5535], ["S", "4a", 0.2416, 0.1769, 0.8528], ["S", "4a", 0.3173, 0.3661, 0.2633], ["S", "4a", 0.3861, 0.1952, 0.6218], ["S", "4a", 0.4312, 0.2795, 0.9381]], "relaxed_in": "r²SCAN", "starting_structure": "a guess, made by putting other elements into another crystal's structure, and relaxing or resizing it with learned potentials"}, "ground_state": {"method": "r²SCAN", "program": "our DFT code", "energy_above_hull_meV_per_atom": 5, "magnetic_order": "none"}, "notes_on_the_results": {"notes": ["Charges from +1 to −3 were calculated, in a supercell of 84 atoms whose images lie 10.6 Å apart. There, at one mean-value k-point, away from Γ, VASP relaxed 24 defect structures with PBEsol, and then, with r²SCAN, the best at each charge that the defect held. A relaxation stops, often at its first step in the second functional, once it is predicted to gain under 4 meV more in the first or 8 meV in the second, and that gain is counted. One that runs out of steps may have up to 50 meV left. The size correction (after Kumagai and Oba) uses a static permittivity of 9.4 to 9.5 by axis. Of three sites it is on the one that is lowest at a charge of +1, by 0.31 and 0.63 eV in PBEsol. Its other charges were started only there, and on another site its levels may differ. Of the seven sites that S has, only three were calculated.", "Aligned by the mean electrostatic potential, HSE06's valence-band top lies 0.50 eV below r²SCAN's, and its conduction-band bottom 0.18 eV above r²SCAN's, whose gap is 1.70 eV with the supercell's settings. Unless it is said below, a deep level stays put while those edges move, so its depth changes by that edge's shift.", "The level (+1/−1) takes more than one electron at once (negative U), and there the charge 0 lies 0.33 eV higher.", "At a charge of +1, it has 1 Si at 1.61 Å, where S had 1 Si at 2.12 Å, 2 Ag at 2.55 to 2.76 Å and 1 Cd at 2.57 Å (of which 2 Ag are now 3.32 to 3.83 Å away and 1 Cd is now 3.88 Å away), and lies 0.8 Å off the site, and one Cd atom has moved 1.0 Å away from the defect's site. At a charge of −1, it has 1 Si at 1.67 Å and 1 Ag at 2.69 Å, where S had 1 Si at 2.12 Å, 2 Ag at 2.55 to 2.76 Å and 1 Cd at 2.57 Å (of which 1 Ag is now 3.07 Å away and 1 Cd is now 3.26 Å away), and lies 1.5 Å off the site, and one Ag atom has moved 1.3 Å towards the defect's site.", "At a charge of −3 it or the atoms near it can rearrange, but the best such structure that was found misses being stable by 0.68 eV where it comes nearest: it has 1 Si at 1.69 Å and 1 Ag at 2.68 Å, where S had 1 Si at 2.12 Å, 2 Ag at 2.55 to 2.76 Å and 1 Cd at 2.57 Å (of which 1 Ag is now 3.31 Å away and 1 Cd is now 4.06 Å away), and lies 2.3 Å off the site, and one Ag atom has moved 1.5 Å towards the defect's site.", "These energies put the crystal 5 meV per atom above its competing phases of other formulas, which is within the functional's error, so it is taken as level with them, which narrows the chemical potentials' range or fixes them.", "At a charge of −1 the defect can capture a hole from the valence-band top, which frees 1.43 eV. Its luminescence isn't settled, since with the atoms held the charge of 0 didn't stay on the defect, so these numbers are only for information. The atoms then move, by 19.5 amu^½ Å in mass-weighted distance, and give 1.02 eV to phonons, so the emission peaks at 0.41 eV. Of that relaxation, 0.07 eV is the correction for the cell's size, mostly for the ions' polarisation beyond it. The motion and its forces are only those within the cell. By the forces that set off that motion, the phonons' mean energy is 6 meV, and so the Huang–Rhys factor is 159. That makes the band 0.19 eV wide at half its height in the cold, and 0.54 eV at 300 K. The two states' parabolas cross 0.04 eV up, which is the classical barrier to capture without light. Any error in HSE06's gap passes into these energies. This capture is at the level (0/−1), 1.43 eV above the valence-band top and 0.95 eV below the conduction-band bottom. That isn't among the levels above, since the state at a charge of 0 misses being stable by 0.33 eV where it comes nearest. In that state, with one unpaired electron and 48% of the atoms' spin on one Cd and one Ag, it has 1 Si at 1.62 Å and 1 Ag at 2.73 Å, where S had 1 Si at 2.12 Å, 2 Ag at 2.55 to 2.76 Å and 1 Cd at 2.57 Å (of which 1 Ag is now 3.51 Å away and 1 Cd is now 3.03 Å away), and lies 1.0 Å off the site, and one Ag atom has moved 0.7 Å off its site.", "F₂ is taken as no richer than at 1000 K and 1 bar, and all else is at 0 K. With the Fermi level less than 0.07 eV above the valence-band top its energy is below zero, so it would form until it had pushed the Fermi level back.", "The size correction reaches 1.6 eV, so the energy at a charge of −3 is less sure. Only the nearest neighbours are listed, so longer bonds may be left out."], "on_the_method": {"known_error": "Twenty donors' levels were 0.15 eV from measured ones on average, but the seven deeper than 0.1 eV were 0.4 off and the worst 1.4; formation energies were 0.5 eV off for Schottky and Frenkel pairs, nearly all in halides, and a like calculation of neutral oxygen vacancies was 0.8 eV off."}}, "run_times": {"this_property": ["Our DFT code, r²SCAN single point (28 atoms, 24 k-points): 44 s on 4 vCPUs (AMD EPYC).", "Our DFT code, HSE06 single point with band energies (28 atoms, 30 k-points, bands at 2 k-points): 7.4 min on 32 vCPUs (AMD EPYC).", "Our DFT code, r²SCAN single point with band energies (28 atoms, 36 k-points, bands at 4 k-points): 16 s on 16 vCPUs (AMD EPYC).", "Our DFT code, r²SCAN DFPT Γ-point phonons, permittivity and Born charges with their ground state (28 atoms, 24 k-points, further k-points of its own for the field's response): 5.5 min on 16 vCPUs (AMD EPYC).", "pydefect, finite-size charge corrections, 26 runs: 2 to 3 s each on 4 vCPUs (Intel Xeon), summing to 53 s.", "Its runs, timed or not, include those on the perfect crystal, and any on an element, but not those behind its hull of competing phases."]}}